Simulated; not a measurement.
{"formula": "K3BAs2", "space_group": "C2/c", "property": "point defect", "of": {"defect": "Si on B's site"}, "method": {"name": "DD-RSH-CAM supercell at one k-point, with the atoms held where r²SCAN+rVV10 left them after a search in PBEsol, and corrected for its size", "program": "VASP 6.6.1, with our DFT code for the band gap and the permittivities, and pydefect 0.10.1 for the correction", "known_error": "Seventeen donors' levels were 0.19 eV from measured ones on average, but the six deeper than 0.1 eV were 0.4 off and the worst 1.7."}, "notes": ["Charges from +1 to −3 were calculated, in a supercell of 48 atoms whose images lie 10.5 Å apart. There, at one mean-value k-point, away from Γ, VASP relaxed 17 defect structures with PBEsol, and then, with r²SCAN+rVV10, the best at each charge that the defect held. A relaxation stops, often at its first step in the second functional, once it is predicted to gain under 4 meV more in the first or 8 meV in the second, and that gain is counted. One that runs out of steps may have up to 50 meV left. The size correction (after Kumagai and Oba) uses a static permittivity of 6.6 to 11.4 by axis.", "Only the nearest neighbours are listed, so longer bonds may be left out.", "The remaining notes are on the crystal's structure and ground state.", "The gap in r²SCAN+rVV10 is typically 20 to 30% too narrow, by our tests."], "structure": {"cell": {"a": 9.483, "b": 8.987, "c": 9.194, "beta": 111.88}, "sites": [["K", "4e", 0, 0.1475, 0.25], ["K", "8f", 0.2025, 0.4467, 0.982], ["B", "4e", 0, 0.7838, 0.25], ["As", "8f", 0.1324, 0.2214, 0.6424]], "relaxed_in": "r²SCAN+rVV10", "starting_structure": "a calculated one from the Materials Project"}, "values": {"host_band_gap_eV": 2.81, "stable_charges": [1, 0, -1], "transition_levels": [{"charges": "+1/0", "above_valence_band_eV": 0.9, "below_conduction_band_eV": 1.9}, {"charges": "0/-1", "above_valence_band_eV": 1.71, "below_conduction_band_eV": 1.1}]}, "ground_state": {"method": "r²SCAN+rVV10", "program": "our DFT code", "energy_above_hull_meV_per_atom": 0, "magnetic_order": "none"}, "notes_on_the_results": {"notes": ["VASP then ran DD-RSH-CAM on five of the defect's structures and on the perfect cell, with the atoms held. Those are the states that were stable in r²SCAN or might become so, and the hybrid hasn't tested any other charge. The valence-band top is the perfect cell's highest level, moved by r²SCAN's step from its k-point to the true top, and the gap of 2.8 eV is DD-RSH-CAM's by our DFT code. DD-RSH-CAM's share of exact exchange falls from 100% at short range to 23% at long range, which is the inverse of the crystal's electronic permittivity, and is half way between at 0.4 Å.", "As the Fermi level rises through the gap, the defect's charge goes from +1 to 0, then −1. (+1/0) lies 0.90 eV above the valence-band top and 1.90 eV below the conduction-band bottom. (0/−1) lies 1.71 eV above the valence-band top and 1.10 eV below the conduction-band bottom.", "Counting from the valence-band top, the study from r²SCAN+rVV10's energies, in HSE06's gap of 2.1 eV, has (+1/0) at 0.43 eV; (0/−1) at 1.28 eV. That puts (+1/0) 1.67 eV and (0/−1) 0.83 eV below HSE06's conduction-band bottom.", "At a charge of +1, it has 2 As at 2.11 Å, where B had 2 As at 1.87 Å. At a charge of 0, with one unpaired electron and 75% of the atoms' spin on two As and one Si, it has 2 As at 2.21 Å, where B had 2 As at 1.87 Å, and lies 0.5 Å off the site. At a charge of −1, it has 2 As at 2.28 Å, where B had 2 As at 1.87 Å, and lies 0.8 Å off the site, and one K atom has moved 0.7 Å away from the defect's site."]}, "run_times": {"this_property": ["Our DFT code, r²SCAN DFPT permittivity and Born charges with their ground state (12 atoms, 45 k-points, further k-points of its own for the field's response): 22 s on 16 vCPUs (AMD EPYC).", "Our DFT code, RPA@r²SCAN dielectric matrix at one q-point with its ground state (12 atoms, 2 k-points, 1,517 empty bands, 150 eV screening cutoff): 48 s on 16 vCPUs (AMD EPYC).", "Our DFT code, DD-RSH-CAM single point (12 atoms, 45 k-points): 2.9 min on 16 vCPUs (AMD EPYC).", "Our DFT code, DD-RSH-CAM's screened stand-in single point with band energies (12 atoms, 45 k-points, bands at 3 k-points): 3.6 min on 16 vCPUs (AMD EPYC).", "Our DFT code, r²SCAN single point, 2 runs (12 atoms): 8 s (32 k-points) and 21 s (128 k-points) on 4 vCPUs (AMD EPYC).", "Our DFT code, r²SCAN single point with band energies (12 atoms, 32 k-points, bands at 72 k-points): 10 s on 16 vCPUs (AMD EPYC).", "Our DFT code, r²SCAN single point with band energies, 2 runs (12 atoms, 32 k-points): 11 s (bands at 15 k-points) and 15 s (bands at 21 k-points) on 4 vCPUs (AMD EPYC).", "Our DFT code, HSE06 single point with band energies (12 atoms, 45 k-points, bands at 4 k-points): 2.8 min on 16 vCPUs (AMD EPYC).", "Our DFT code, r²SCAN single point with band energies (12 atoms, 75 k-points, bands at 4 k-points): 11 s on 4 vCPUs (AMD EPYC).", "Our DFT code, r²SCAN DFPT Γ-point phonons, permittivity and Born charges with their ground state (12 atoms, 45 k-points, further k-points of its own for the field's response): 36 s on 16 vCPUs (AMD EPYC).", "pydefect, finite-size charge corrections, 22 runs: 2 to 3 s each on 4 vCPUs (AMD EPYC), summing to 50 s.", "Its runs, timed or not, include those on the perfect crystal, and the semilocal search for the defect's structures."]}}